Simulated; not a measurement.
{"formula": "BaAg2Br4", "space_group": "I-42d", "property": "electric field gradients and quadrupole couplings", "method": {"name": "r²SCAN+rVV10", "program": "dft", "known_error": "In our tests on 74 crystals, 83 quadrupole couplings of various elements lay typically 10% from the measured ones, and within 25% four times in five, though small ones can be far off."}, "notes": ["The gradients are for atoms at rest. Vzz is the tensor's principal value of largest size. A coupling is the size of eQVzz/h, for the isotope's tabulated quadrupole moment Q (Stone, IAEA, INDC(NDS)-0833, 2021).", "The remaining notes are on the crystal's structure and ground state.", "r²SCAN+rVV10 puts Cu's and Ag's filled d levels too high, so such a compound's gap is typically 1 to 2 eV too narrow, and can close."], "caution": "Some of these results are doubtful; see the notes after them.", "values": {"sites": {"Ag": {"Vzz_1e21_V_per_m2": 7.81, "asymmetry": 0.35}, "Ba": {"Vzz_1e21_V_per_m2": 5.25, "asymmetry": 0.0, "isotope": "137Ba", "quadrupole_coupling_size_MHz": 30.0, "highest_NQR_line_MHz": 15.0}, "Br": {"Vzz_1e21_V_per_m2": -11.9, "asymmetry": 0.91, "Vzz_axis": "at 83° to its shortest bond (to Ag)", "isotope": "79Br", "quadrupole_coupling_size_MHz": 88.7, "highest_NQR_line_MHz": 50.1}}}, "structure": {"cell": {"a": 9.985, "c": 8.582}, "sites": [["Ag", "8d", 0.4099, 0.25, 0.125], ["Ba", "4a", 0, 0, 0], ["Br", "16e", -0.0018, 0.6876, 0.9185]], "relaxed_in": "r²SCAN+rVV10", "starting_structure": "a calculated one from the Alexandria database"}, "ground_state": {"method": "r²SCAN+rVV10", "program": "dft", "energy_above_hull_meV_per_atom": 59, "magnetic_order": "none"}, "notes_on_the_results": {"notes": ["By Löwdin's projections, Br's p orbital along the axis of Vzz holds 1.87 electrons, and the two across it 1.82 each on average. These counts move charge from anions to cations, so they compare only between sites with like neighbours, and to about 0.03 electron. In our tests an imbalance of under 0.2 electron followed the gradient poorly.", "Where the asymmetry is near 1, Vzz's sign and axis say little."]}, "run_times": {"this_property": ["r²SCAN+rVV10 single point with electric field gradients (14 atoms, 5×5×5 k-mesh): 49 s on 4 vCPUs (Intel Xeon).", "r²SCAN+rVV10 single point (14 atoms, 5×5×5 k-mesh): 60 s on 4 vCPUs (Intel Xeon).", "Together these used 7.3 vCPU-minutes."]}}